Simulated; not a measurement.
{"formula": "Mg6MnGa2", "space_group": "Cm", "property": "altermagnetism and spin splitting", "method": {"name": "r²SCAN", "program": "dft", "known_error": "Its classing of a given order agreed with a second analysis for all 137 antiferromagnets in our tests, so it is as sure as the calculated order and structure."}, "notes": ["These values belong to the calculated collinear order, which may well not be the real one, and another order would have others.", "The remaining notes are on the crystal's structure and ground state.", "The crystal's structure is within 0.1 Å of space group Imm2.", "r²SCAN can give a metal moments that are too large, or that the real one lacks, and can choose the wrong order."], "values": {"is_altermagnet": false, "largest_spin_moment_within_a_sphere_μB": 3.89}, "structure": {"cell": {"a": 10.22, "b": 13.947, "c": 6.245, "beta": 127.42}, "sites": [["Mg", "2a", 0, 0, 0], ["Mg", "2a", 0.0007, 0, 0.4993], ["Mg", "2a", 0.3293, 0, 0.5794], ["Mg", "2a", 0.3516, 0, 0.1008], ["Mg", "4b", 0.2742, 0.3599, 0.523], ["Mg", "4b", 0.2844, 0.3477, 0.0324], ["Mg", "4b", 0.4478, 0.1842, 0.4499], ["Mg", "4b", 0.4491, 0.1841, 0.9446], ["Mn", "2a", 0.6315, 0, 0.6599], ["Mn", "2a", 0.633, 0, 0.1017], ["Ga", "4b", 0.1317, 0.1642, 0.8804], ["Ga", "4b", 0.1338, 0.1694, 0.3841]], "relaxed_in": "r²SCAN", "starting_structure": "a calculated one from the Alexandria database"}, "ground_state": {"method": "r²SCAN", "program": "dft", "energy_above_hull_meV_per_atom": 85, "magnetic_order": "antiferromagnetic"}, "notes_on_the_results": {"notes": ["In the calculated order, spins are opposed in all of the Mn1–Mn2 pairs at 2.75 Å and in none at 3.49 Å. An element's sites are numbered as they come in the structure. The real crystal's pattern can be another.", "It isn't an altermagnet, since a translation takes one spin's atoms to the other's, which makes the two spins' bands the same at every k-point. None of the orders that were searched is one.", "The remaining notes are on the crystal's structure and ground state.", "The crystal's relaxation began in space group P-62m with 9 atoms in the primitive cell, and didn't keep that symmetry."]}}